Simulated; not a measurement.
{"formula": "TmTiO3Cl", "space_group": "C2/m", "property": "electric field gradients and quadrupole couplings", "method": {"name": "r²SCAN", "program": "our DFT code", "known_error": "In our tests on 74 crystals, 83 quadrupole couplings of various elements lay typically 10% from the measured ones, and within 25% four times in five, though small ones can be far off."}, "notes": ["The gradients are for atoms at rest. Vzz is the tensor's principal value of largest size. A coupling is the size of eQVzz/h, for the isotope's tabulated quadrupole moment Q (Stone, IAEA, INDC(NDS)-0833, 2021). A site's number counts its element's sites in the structure's order.", "Any hyperfine field from the 4f moments of Tm is left out.", "The remaining notes are on the crystal's structure and ground state.", "Tm is calculated as trivalent, with its 4f electrons held in the core, so their moment and levels are left out. Its PAW file is pslibrary's, regenerated with an added f projector that was set by agreement with VASP.", "Tm's empty 4f level may really lie below the conduction band, and narrow the gap.", "The gap in r²SCAN is usually too narrow, unless a real 4f level lies inside it."], "caution": "Some of these results are doubtful; see the notes after them.", "structure": {"cell": {"a": 9.768, "b": 3.846, "c": 9.646, "beta": 106.69}, "sites": [["Tm", "4i", 0.2241, 0, 0.204], ["Ti", "4i", 0.3822, 0, 0.5726], ["O", "4i", 0.1688, 0, 0.4328], ["O", "4i", 0.3485, 0, 0.7529], ["O", "4i", 0.4217, 0, 0.3736], ["Cl", "4i", 0.1136, 0, 0.9053]], "relaxed_in": "r²SCAN", "starting_structure": "a calculated one from the Materials Project"}, "values": {"sites": {"Tm": {"Vzz_1e21_V_per_m2": null}, "Ti": {"Vzz_1e21_V_per_m2": -2.91, "asymmetry": 0.85, "isotope": "49Ti", "quadrupole_coupling_size_MHz": 17.4, "highest_NQR_line_MHz": 3.43}, "O1": {"Vzz_1e21_V_per_m2": 2.29, "asymmetry": 0.73, "isotope": "17O", "quadrupole_coupling_size_MHz": 1.42, "highest_NQR_line_MHz": 0.392}, "O2": {"Vzz_1e21_V_per_m2": 1.03, "asymmetry": 0.5, "isotope": "17O", "quadrupole_coupling_size_MHz": 0.635, "highest_NQR_line_MHz": 0.183}, "O3": {"Vzz_1e21_V_per_m2": -0.67, "asymmetry": 0.09, "isotope": "17O", "quadrupole_coupling_size_MHz": 0.415, "highest_NQR_line_MHz": 0.124}, "Cl": {"Vzz_1e21_V_per_m2": 1.11, "asymmetry": 0.19, "Vzz_axis": "along c", "isotope": "35Cl", "quadrupole_coupling_size_MHz": 2.19, "highest_NQR_line_MHz": 1.1}}}, "ground_state": {"method": "r²SCAN", "program": "our DFT code", "energy_above_hull_meV_per_atom": 0, "magnetic_order_without_4f_moments": "none"}, "notes_on_the_results": {"notes": ["In 10²¹ V/m², Vzz comes out as −23.5 (asymmetry 0.66) at Tm. That isn't given as a value, since the 4f electrons are frozen as a round shell, which leaves out their own gradient.", "By Löwdin's projections, Cl's p orbital along the axis of Vzz holds 1.81 electrons, and the two across it 1.83 each on average. These counts move charge from anions to cations, so they compare only between sites with like neighbours, and to about 0.03 electron. In our tests an imbalance of under 0.2 electron followed the gradient poorly.", "Where the asymmetry is near 1, Vzz's sign and axis say little."]}, "run_times": {"this_property": ["Our DFT code, r²SCAN single point with electric field gradients (12 atoms, 240 k-points): 15 s on 4 vCPUs (Intel Xeon).", "Our DFT code, r²SCAN single point (12 atoms, 240 k-points): 37 s on 4 vCPUs (Intel Xeon).", "Together these used 3.5 vCPU-minutes."]}}